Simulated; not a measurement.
{"formula": "Y2Ni3PtGa2", "space_group": "P3m1", "property": "optical response and colour of a metal", "method": {"name": "r²SCAN", "program": "dft", "known_error": "In our tests on 21 metals, its reflectance near 633 nm missed the measured one by 4 percentage points in the median, but by 19 to 28 in copper, TiN and AuAl₂, and in an earlier test by 38 in VN."}, "notes": ["The spectrum is that of independent particles, without local fields or spin–orbit coupling. The free electrons' damping isn't calculated, but taken as 0.1 eV. The transitions between bands are smeared by 0.1 eV, and their lifetimes, which would smooth peaks and dips, are left out.", "A reflectance is a flat surface's at normal incidence, and the colour is that of its mirror reflection in daylight. They and ε are means over polarisations. The film is free-standing and has that mean ε, and the sunlight is AM1.5G. The sphere is far smaller than the wavelength, and a value for a range is a mean over photon energy.", "The lowest plasmon is taken as the first energy at which ε₁ rises through zero with an ε₂ under 2, or under 5 if that zero is sharp. The strongest peak of energy loss can lie far higher. Over 8 eV ε₁ often grazes zero, so the plasmon can be many eV wide, and another zero could have counted. Its energy hasn't been tested against measurement."], "structure": {"cell": {"a": 4.174, "c": 9.002}, "sites": [["Y", "1a", 0, 0, 0], ["Y", "1b", "1/3", "2/3", 0.4896], ["Ni", "1a", 0, 0, 0.3036], ["Ni", "1a", 0, 0, 0.6751], ["Ni", "1b", "1/3", "2/3", 0.1889], ["Pt", "1b", "1/3", "2/3", 0.8173], ["Ga", "1c", "2/3", "1/3", 0.247], ["Ga", "1c", "2/3", "1/3", 0.7308]], "relaxed_in": "r²SCAN", "starting_structure": "a calculated one from the Open Quantum Materials Database"}, "values": {"unscreened_plasma_energy_of_free_electrons_eV": 4.78, "least_unscreened_plasma_energy_over_polarisations_eV": 3.6, "polarisation_of_plasmon_and_onset": "across c", "lowest_plasmon_eV": 13.84, "interband_onset_eV": null, "reflectance_percent": {"450 nm": 50, "550 nm": 49, "633 nm": 59, "650 nm": 60}, "permittivity_at_633_nm": {"ε1": -5.6, "ε2": 13}, "interband_ε2": {"0.5 eV": 91, "0.75 eV": 39, "1 eV": 19, "1.25 eV": 17, "1.5 eV": 17, "2 eV": 13, "3 eV": 8.6, "5 eV": 7.0}, "plasmonic_quality_−ε1/ε2_at_633_nm": 0.42, "colour_CIELAB": {"L*": 77, "a*": 6, "b*": 2, "C*": 6}, "sunlight_absorbed_by_an_opaque_piece_percent": 38, "daylight_through_a_10_nm_film_percent": 35, "width_of_hyperbolic_range_eV": 0.0, "absorption_of_a_small_sphere_in_water_um2_per_um3": {"400 to 700 nm": 23, "700 to 1350 nm": 6.0}, "mean_interband_ε2_from_800_to_2500_nm": 31}, "ground_state": {"method": "r²SCAN", "program": "dft", "energy_above_hull_meV_per_atom": 76, "magnetic_order": "none"}, "notes_on_the_results": {"notes": ["The free electrons' plasma energy is 4.78 eV (5.3 across c and 3.6 along c). The plasmon is given for light polarised across c, where the crystal conducts best. That polarisation's ε₁ first rises through zero at 3.64 eV, but with an ε₂ of 6.0 that is too damped to count as a plasmon. The lowest zero that is sharp, or has little loss, is the plasmon at 13.84 eV.", "Up to 8 eV, the mean ε₂ of the transitions between bands has a local peak of 8.1 at 3.9 eV. For light polarised across c, the ε₂ of the transitions between bands is already over 1 at 0.3 eV, the lowest energy that is looked at, so no onset is given. A clear window, in which it stays under 1 just above the plasmon, is looked for only where the plasmon lies under 5 eV.", "At 633 nm, by axis, ε is −7.9 + 12i across c and −1.0 + 17i along c. Depending on the polarisation, it reflects 62% across c and 52% along c, a contrast of 10 points.", "Between 0.5 and 5 eV, a small sphere of it in water absorbs with its most prominent peak at 3.44 eV, where its cross-section for each volume is 47 μm² per μm³ and ε is −1.7 + 6.5i for the polarisation that absorbs most. By 5 eV that cross-section has risen further, to 62. The sphere's plasmon needs ε₁ near −3.5 and a small ε₂.", "From 4.64 eV to 5.27 eV, ε₁ is negative for one polarisation and positive for another, and that is the widest of several such stretches. But to count as hyperbolic it has to be larger in size than ε₂ in both, and no such range is 0.05 eV wide. Within that stretch it comes nearest at 5.04 eV, where ε is −0.65 + 6.8i across c and 0.77 + 7.1i along c."]}, "run_times": {"this_property": ["r²SCAN single point with independent-particle optics (8 atoms, 540 k-points, 133 bands, k·p interpolation between the k-points): 3.0 min on 4 vCPUs (Intel Xeon)."]}}